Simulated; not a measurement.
{"formula": "Rb2TlZn2F7", "space_group": "I4/mmm", "property": "orbital make-up of the electronic states", "method": {"name": "r²SCAN, with Löwdin's projections of the states", "program": "our DFT code", "known_error": "In our tests on 61 crystals, our DFT code and VASP agreed within 0.05 eV on a centre and 1 point on a share nine times in ten, but another choice of orbitals often changes a share by 10 to 60% of itself, and typically moves a centre by 0.1 eV, or by 0.3 for an early metal's d and 0.7 for a metal's p."}, "notes": ["Our DFT code projects the states on free atoms' orbitals, made orthogonal by Löwdin's method, and our own script averages over energy, so counts and shares are approximate.", "A shell's centre is the mean energy of the middle 80% of its filled states, over all its element's atoms, and its marks are the means around their 10% and 90% points. Its count includes its share of the bonds, so a formally empty shell has one too.", "What a shell has below the lowest energy that is counted, as in the 2s bands of N, O and F, is left out, so its count can be short.", "In our tests against measurement (in arXiv:1505.05245 and arXiv:2007.11150), r²SCAN put the d states of Zn and Cd 1.6 to 3.2 eV too high.", "Energies are from the valence-band top, and states are counted down to −12 eV, or −17 for Rb 4p, Tl 6s and Zn 3d. A shell may have gaps between its marks, so its centre is a mean and needn't be a level. Weight in a distant band can pull a mark far out, and the centre too.", "The shares of the highest filled and the lowest empty state are means over any states that are degenerate with them. Those within 0.3 eV can differ, since a flatter band nearby can outweigh that state.", "These states are calculated without spin–orbit coupling, which would split Rb 4p and Tl 6p.", "The remaining notes are on the crystal's structure and ground state.", "Without spin–orbit coupling, the gap in r²SCAN of a halide of Tl or Pb is typically about 10% too narrow."], "caution": "Some of these results are doubtful; see the notes after them.", "values": {"filled_shells": {"Rb 4p": {"electrons_per_atom": 6.0, "centre_eV": -8.57, "lower_mark_eV": -8.8, "upper_mark_eV": -8.2}, "Tl 6s": {"electrons_per_atom": 1.9, "centre_eV": -1.77, "lower_mark_eV": -5.0, "upper_mark_eV": -0.2}, "Tl 6p": {"electrons_per_atom": 0.5, "centre_eV": -3.4, "lower_mark_eV": -5.0, "upper_mark_eV": -2.3}, "Zn 3d": {"electrons_per_atom": 10.0, "centre_eV": -3.78, "lower_mark_eV": -5.2, "upper_mark_eV": -1.8}, "F 2p": {"electrons_per_atom": 5.8, "centre_eV": -2.83, "lower_mark_eV": -5.1, "upper_mark_eV": -1.5}}, "shares_within_0.3_eV_of_the_valence_band_top_percent": {"Tl 6s": 58, "F 2p": 39, "Zn 3d": 1, "Tl 6p": 1, "the rest": 1}, "shares_within_0.3_eV_of_the_conduction_band_bottom_percent": {"Tl 6p": 24, "F 2p": 7, "Tl 6s": 1, "the rest": 68}, "shares_of_the_highest_filled_state_percent": {"Tl 6s": 58, "F 2p": 41, "Zn 3d": 1, "the rest": 1}, "shares_of_the_lowest_empty_state_percent": {"Tl 6p": 25, "F 2p": 7, "the rest": 68}}, "structure": {"cell": {"a": 4.128, "c": 21.912}, "sites": [["Rb", "4e", 0, 0, 0.1852], ["Tl", "2a", 0, 0, 0], ["Zn", "4e", 0, 0, 0.4061], ["F", "2b", 0, 0, 0.5], ["F", "4e", 0, 0, 0.3144], ["F", "8g", 0, 0.5, 0.0943]], "relaxed_in": "r²SCAN", "starting_structure": "a calculated one from the Alexandria database"}, "ground_state": {"method": "r²SCAN", "program": "our DFT code", "energy_above_hull_meV_per_atom": 17, "magnetic_order": "none"}, "notes_on_the_results": {"notes": ["The highest energy at which Rb 4p holds most of the states is −8.33 eV, and the next band begins 2.15 eV above that.", "The rest of the states lies in shells that aren't named, such as most elements' outer s, or in no orbital, as between the atoms. At the conduction-band bottom it is so large that the named shells are a poor description. Most metals' empty p shells aren't projected on, so their neighbours' counts and shares take in part of that weight."]}, "run_times": {"this_property": ["Our DFT code, r²SCAN single point with density of states (12 atoms, 6×6×6 k-mesh, 14×14×14 k-mesh for the density of states): 36 s on 16 vCPUs (Intel Xeon)."]}}